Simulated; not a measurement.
{"formula": "Sc2Ti3TaN6", "space_group": "C2/m", "property": "Bader charges", "method": {"name": "r²SCAN, with Bader's analysis of the density", "program": "our DFT code", "known_error": "In our tests on over 100 crystals, our DFT code's and VASP's mean charges of an element differed by 0.01 e in the median, and by about 0.3 e at most, in perchlorates, where our DFT code's match a calculation with all the electrons."}, "notes": ["A Bader charge is not an oxidation state: in a salt it's usually smaller, and in an alloy it also counts how the atoms share the space.", "Our own script averages the atoms' charges, and gives any maximum of the density on a bond between two like atoms of a non-metal or metalloid to those atoms.", "Electrons between the atoms, as in an electride, count as an atom's unless the density has a maximum there.", "The values leave out spin–orbit coupling."], "structure": {"cell": {"a": 5.312, "b": 9.199, "c": 5.307, "beta": 109.52}, "sites": [["Sc", "4g", 0, 0.1665, 0], ["Ti", "2c", 0, 0, 0.5], ["Ti", "4h", 0, 0.3291, 0.5], ["Ta", "2b", 0, 0.5, 0], ["N", "4i", 0.2575, 0, 0.2615], ["N", "8j", 0.2496, 0.1649, 0.744]], "relaxed_in": "r²SCAN", "starting_structure": "a calculated one from the Alexandria database"}, "values": {"mean_charges_e": {"Sc": 1.77, "Ti": 1.83, "Ta": 2.15, "N": -1.86}, "mean_basin_volumes_Å3": {"Sc": 8.3, "Ti": 8.0, "Ta": 10.8, "N": 11.8}}, "ground_state": {"method": "r²SCAN", "program": "our DFT code", "energy_above_hull_meV_per_atom": 54, "magnetic_order": "none"}, "run_times": {"this_property": ["Our DFT code, r²SCAN single point with Bader charges (12 atoms, 768 k-points): 14 s on 16 vCPUs (AMD EPYC)."]}}